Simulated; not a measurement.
{"step": "Ti(CH3CH(CH3)O)4* → Ti(CH3CH(CH2)O)(CH3CH(CH3)O)3* + H*", "face": "Ti₅Si₃(0001)", "about": "Part of a network of reactions for the thermal atomic layer deposition of Ti5Si3 on itself. The slab was cut from the crystal at rev-vdW-DF2's lattice (a = 7.444, c = 5.105 Å), and is 7.7 Å thick, with its lowest 53% of atoms held and Si and Ti outermost. In rev-vdW-DF2 it had the lowest surface energy of 13 endings of 3 low-index faces that aren't polar, each in its smallest cell, at chemical potentials midway between those of the film's equilibria with its two neighbouring solids. It's a magnet in rev-vdW-DF2, with up to 0.3 μB on an atom, and the learned potentials that proposed its structures take no spin. In rev-vdW-DF2's tests of this slab with Cl, CO and an adatom, a finer k-mesh than the energies' moved an energy of adsorption by up to 0.005 eV (0.2%), and more held layers by 0.08 eV (3.8%), where the percentages are of those energies' mean size. The moments lie in the slab's held underside, and the calculated crystal has none. They vary by a few μB a cell with the method and the k-mesh, at little cost in energy. r²SCAN+rVV10 would make the clean slab a stronger magnet, and 10 meV an atom lower than without spin, but that state isn't used.", "method": "Plane-wave PAW DFT in our DFT code. rev-vdW-DF2 made the structures and vibrations, from starts that learned potentials proposed, and r²SCAN+rVV10, optB88-vdW and RPBE are single points on those structures. optB88-vdW is close kin to rev-vdW-DF2, so their agreement shows little, and RPBE has no dispersion, so it binds large fragments too weakly. A star marks what is adsorbed. Each fragment is alone in its cell on a clean face, where a film that grows is crowded and rough. Energies are electronic, with no zero-point energy unless they say so. The slab is Ti54Si36, with its lowest 48 atoms held, in a cell of 1.44 nm² by 27.5 Å, with a dipole correction. Its k-mesh is 2×2 shifted for structures and 2×2 shifted for energies, which are extrapolated from a Gaussian smearing of 0.2 eV. Each energy had a search for lower electronic states. rev-vdW-DF2's also tested for a magnet, and the other methods have spin only where it found one. Wavenumbers are with the slab held still, so by the reduced mass the stretch of a bond to one of its atoms is too low, by up to about half where that atom is much the lighter. Reactants and products are each at their lowest found, and apart, from runs that aren't among those timed here. For a metal complex that any cycle doses, a whole silane, H2, O2, O3 and N2O, that is only among the forms in which it lands from the gas. Free molecules and solids were relaxed in rev-vdW-DF2 too, in cells and meshes of their own, and each method has one cutoff for them and the slab. Atoms count as bonded within 1.22 times the sum of their covalent radii plus 0.1 Å, and hollows of different stacking aren't told apart.", "search": "The learned potential PET-MAD began 18 scans and 40 guesses with the bonds half made, and refined the lowest, which it also tried at 24 other places. Another learned potential climbed from 32 copies of the lowest tops. DFT tried 4 of the lowest paths, and a lower one may exist. Moves between sites and conformers are taken to be faster than the step. One calculator jumped between all these structures, which is the likely cause of any warning on its trajectory's energy.", "known_errors": ["Against 15 barriers of small molecules on Ru, Rh, Ir and NiAl, derived from measurements (three are those of functionals that match molecular beams, one of them RPBE), the mean absolute error was 0.41 eV (46% of the mean size) in rev-vdW-DF2, 0.50 (55%) in r²SCAN+rVV10, 0.35 (39%) in optB88-vdW and 0.16 (18%) in RPBE. On average rev-vdW-DF2 put the 7 from the gas 0.56 eV (77%) too low, the 5 splittings on the surface 0.29 eV (31%) too low and the 3 recombinations 0.28 eV (22%) too high. In rev-vdW-DF2, 29 differences between them of over 0.2 eV (0.87 on average) were 58% off, and 86% had the right sign. So rev-vdW-DF2 missed our pass mark (0.2 eV and 25%, with differences under 50% off and 85% right in sign). RPBE met it. Trends between faces are barely tested. No measured case had a halogen, a precursor or a large ligand, or was on Mo or a silicide.", "In all 26 whole reactions that were checked against tabulated enthalpies (of metal halides, carbonyls and RuO₄), all four methods put the way from the gaseous precursor to the film too far uphill, by a mean 1.6 to 1.9 eV a molecule (47% to 57% of the mean size). Their spread doesn't show this error, and how it's shared among the steps is unknown.", "A random 162 steps were searched again on PET-MAD alone, about three times as hard and from another seed. In rev-vdW-DF2 its top was over 0.1 eV lower (about 14% of a typical barrier) in 24, and that much higher in 11. Only 10 of the lower ones were converged saddles that lead to the products, and those were at most 0.5 eV lower.", "As a test of the program alone, VASP made r²SCAN+rVV10 single points on the same structures for 1099 steps of smaller fragments without spin. Its barriers differed from our DFT code's by a mean 0.004 eV (0.6% of their mean size), and by at most 0.03."], "outcome": "The top is a saddle that was converged on DFT's forces, with a negative curvature along its mode. DFT relaxations from its two sides gave the structures before and after it. Those could stop at 0.05 eV/Å, so either may be a shelf and no true minimum.", "top_above_the_reactants_eV": {"rev-vdW-DF2": 0.82, "r²SCAN+rVV10": 0.89, "optB88-vdW": 0.88, "RPBE": 1.31, "range": "0.49 eV, 50% of their mean size (0.07 eV without RPBE)"}, "top_above_the_free_molecule_eV": {"rev-vdW-DF2": -2.92, "r²SCAN+rVV10": -3.19, "optB88-vdW": -3.07, "RPBE": 0.36, "range": "3.55 eV, 149% of their mean size (0.27 eV without RPBE)", "signs": "differ, but only by RPBE's"}, "reaction_energy_eV": {"rev-vdW-DF2": -1.28, "r²SCAN+rVV10": -1.31, "optB88-vdW": -1.2, "RPBE": -0.53, "range": "0.78 eV, 72% of their mean size (0.11 eV without RPBE)", "signs": "agree"}, "rates": {"about": "By transition-state theory, at kT/h over the highest in free energy of the top and the two sides, with no tunnelling, diffusion or count of equivalent paths. Where two fragments meet, a constant is per site, and is to be multiplied by both coverages. The adsorbate's atoms vibrate harmonically on a rigid slab, with imaginary modes and those under 50 cm⁻¹ raised to that, which understates the entropy of what is loosely bound.", "°C": [200, 300, 400], "forward": {"rev-vdW-DF2_zero_point_change_to_the_top_eV": -0.19, "rev-vdW-DF2_prefactor_over_the_top_at_300_°C_per_s": "2.3e+12", "log10_rate_constant_per_s": {"rev-vdW-DF2": [5.7, 6.8, 7.7], "r²SCAN+rVV10": [4.8, 6.2, 7.1], "optB88-vdW": [4.9, 6.2, 7.2], "RPBE": [0.4, 2.5, 4.0], "range": [5.3, 4.3, 3.7], "range_without_RPBE": [0.9, 0.6, 0.6]}}, "backward": {"rev-vdW-DF2_zero_point_change_to_the_top_eV": 0.01, "rev-vdW-DF2_prefactor_over_the_top_at_300_°C_per_s": "3.5e+13", "log10_rate_constant_per_s": {"rev-vdW-DF2": [-8.9, -4.9, -2.1], "r²SCAN+rVV10": [-10.1, -5.9, -2.9], "optB88-vdW": [-8.8, -4.8, -2.0], "RPBE": [-6.2, -2.7, -0.2], "range": [3.9, 3.2, 2.7], "range_without_RPBE": [1.3, 1.1, 0.9]}}, "from_the_gas": {"about": "Of an ideal gas that is trapped at every collision, and then either leaves or takes this step, on 15 sites a nm².", "collisions_per_site_and_s_at_10_Pa": [4800.0, 4400.0, 4000.0], "log10_chance_per_collision": {"rev-vdW-DF2": [0.0, 0.0, 0.0], "r²SCAN+rVV10": [0.0, 0.0, 0.0], "optB88-vdW": [0.0, 0.0, 0.0], "RPBE": [-13.0, -12.5, -12.1], "range": [13.0, 12.5, 12.1], "range_without_RPBE": [0.0, 0.0, 0.0]}}}, "in_rev-vdW-DF2": {"apart": {"Ti(CH3CH(CH3)O)4*": "Ti to 3 Ti; O to 1 Ti (×3)", "Ti(CH3CH(CH2)O)(CH3CH(CH3)O)3*": "Ti to 1 Si and 3 Ti; C to 3 Ti; H to 1 Ti; C to 1 Ti; O to 1 Ti (×3)", "H*": "H to 3 Ti"}, "along_the_path": {"before": {"eV_against_the_top_on_the_structures_mesh": -0.39, "parting_C2–H4_Å": 1.11, "bonded": "Ti to 1 Si and 3 Ti; O to 1 Ti (×3)"}, "top": {"eV_against_the_top_on_the_structures_mesh": 0.0, "parting_C2–H4_Å": 1.41, "bonded": "Ti to 1 Si and 3 Ti; C to 2 Ti; H to 3 Ti; O to 1 Ti (×3)"}, "after": {"eV_against_the_top_on_the_structures_mesh": -1.32, "parting_C2–H4_Å": 2.99, "bonded": "Ti to 1 Si and 3 Ti; C to 3 Ti; H to 1 Ti; H to 2 Ti; C to 1 Ti; O to 1 Ti (×3)"}}, "at_the_top": {"bonds_to_the_slab_Å": {"Ti1–Si(s)": [2.49], "Ti1–Ti(s)": [3.15, 3.15, 3.37], "C2–Ti(s)": [2.56, 2.64], "H4–Ti(s)": [1.95, 1.96, 2.11], "O12–Ti(s)": [2.02], "O23–Ti(s)": [2.06], "O45–Ti(s)": [1.95]}, "own_bonds_Å": {"C2–C6": 1.55, "C6–C8": 1.52, "Ti1–O12": 2.05, "C6–O12": 1.44, "C13–C17": 1.52, "C17–C19": 1.52, "Ti1–O23": 1.96, "C17–O23": 1.46, "C24–C28": 1.52, "C28–C30": 1.53, "Ti1–O34": 1.83, "C28–O34": 1.42, "C35–C39": 1.53, "C39–C41": 1.52, "Ti1–O45": 2.12, "C39–O45": 1.45}, "bader_charge_e": -1.16, "bader_charges_e": {"Ti1": 1.89, "C2": -0.22, "C6": 0.51, "C8": 0.02, "O12": -1.17, "C13": 0.02, "C17": 0.45, "C19": 0.01, "O23": -1.14, "C24": 0.01, "C28": 0.54, "C30": 0.03, "O34": -1.09, "C35": -0.04, "C39": 0.48, "C41": 0.01, "O45": -1.16}, "work_function_eV": {"clean": 4.54, "with_it": 3.27}, "d_band_centre_of_the_bonded_atoms_when_clean_eV": 0.95, "moment_of_the_cell_μB": {"clean": 1.9, "with_it": 2.05}, "largest_move_of_a_slab_atom_Å": 0.41, "wavenumbers_cm-1": "945i 41 47 55 64 71 72 85 98 109 116 119 139 148 159 161 163 177 185 196 208 211 224 232 238 245 256 261 269 280 288 302 329 372 385 402 412 430 434 449 456 458 490 516 519 556 562 685 810 811 818 835 880 894 895 899 901 906 906 912 915 955 971 1024 1064 1075 1085 1099 1103 1106 1110 1120 1124 1142 1145 1155 1248 1269 1304 1304 1308 1310 1313 1320 1327 1334 1342 1342 1344 1346 1349 1354 1360 1360 1412 1421 1422 1426 1428 1428 1429 1434 1440 1442 1444 1451 1453 1474 2827 2861 2879 2889 2915 2917 2930 2931 2934 2941 2942 2947 2948 2962 2986 2995 2998 3003 3007 3007 3009 3011 3012 3026 3027 3030 3034", "structure_Å": "Ti1 0.00 0.00 2.07; C2 -3.49 -2.81 2.05; H3 -3.69 -3.90 2.14; H4 -3.94 -2.41 0.77; H5 -4.31 -2.28 2.54; C6 -2.15 -2.46 2.74; H7 -1.50 -3.35 2.69; C8 -2.40 -2.07 4.19; H9 -2.83 -2.93 4.73; H10 -3.11 -1.24 4.24; H11 -1.47 -1.77 4.70; O12 -1.48 -1.42 2.01; C13 2.98 -0.91 4.18; H14 3.45 -1.58 4.91; H15 2.20 -0.33 4.69; H16 3.75 -0.23 3.79; C17 2.38 -1.74 3.06; H18 3.18 -2.28 2.52; C19 1.35 -2.75 3.56; H20 1.84 -3.49 4.21; H21 0.57 -2.24 4.14; H22 0.89 -3.28 2.71; O23 1.76 -0.87 2.06; C24 -2.43 2.21 3.79; H25 -3.16 2.68 4.46; H26 -2.98 1.65 3.01; H27 -1.85 2.99 3.29; C28 -1.52 1.26 4.56; H29 -2.15 0.47 5.02; C30 -0.76 1.94 5.70; H31 -0.17 2.79 5.32; H32 -0.09 1.23 6.19; H33 -1.47 2.33 6.45; O34 -0.62 0.61 3.68; C35 3.29 2.36 2.69; H36 3.57 1.38 2.27; H37 3.58 3.19 2.01; H38 3.88 2.50 3.61; C39 1.79 2.41 2.98; H40 1.57 1.77 3.85; C41 1.31 3.83 3.26; H42 1.81 4.22 4.17; H43 0.22 3.85 3.42; H44 1.54 4.49 2.42; O45 1.05 1.83 1.88; Ti(s) 2.32 -0.74 0.08; Ti(s) 0.77 2.23 -0.01; Ti(s) -2.31 -1.54 0.17; Si(s) -0.10 -0.13 -0.41; Ti(s) -3.98 -4.12 -0.18; Ti(s) -5.58 -1.55 -0.25"}}, "doubts": ["Some of these results are doubtful; see the notes after them."], "notes_on_the_results": {"doubts": ["Ti(CH3CH(CH3)O)4* has no spin in r²SCAN+rVV10, which would make the slab a stronger magnet. Its energy includes rev-vdW-DF2's change with spin less the clean slab's, of 0.00 eV.", "Ti(CH3CH(CH2)O)(CH3CH(CH3)O)3* has no spin in r²SCAN+rVV10, which would make the slab a stronger magnet. Its energy includes rev-vdW-DF2's change with spin less the clean slab's, of -0.01 eV.", "Ti(CH3CH(CH2)O)(CH3CH(CH3)O)3* had the program's warning on its electronic state: changed order, unconfirmed state.", "H* has no spin in r²SCAN+rVV10, which would make the slab a stronger magnet. Its energy includes rev-vdW-DF2's change with spin less the clean slab's, of -0.03 eV.", "H* had the program's warning on its electronic state: changed order, unconfirmed state.", "The top has no spin in r²SCAN+rVV10, which would make the slab a stronger magnet. Its energy includes rev-vdW-DF2's change with spin less the clean slab's, of -0.01 eV.", "The top had the program's warning on its electronic state: unconfirmed state."]}, "run_times": ["a search for a fragment's poses with the learned potential PET-MAD (135 atoms): 3,461 s on 16 vCPUs (Intel Xeon).", "a search for a step's saddles with the learned potential PET-MAD (135 atoms): 1,803 s on 16 vCPUs (Intel Xeon).", "rev-vdW-DF2 search for a saddle and its ends in our DFT code, with the learned potential PET-MAD choosing the steps, 2 runs (135 atoms): 5,304 to 5,619 s each on 16 vCPUs (AMD EPYC, Intel Xeon).", "rev-vdW-DF2 relaxation of a slab in our DFT code (90 atoms): 550 s on 16 vCPUs (Intel Xeon).", "rev-vdW-DF2 single point on a slab in our DFT code, with a search for lower electronic states, 5 runs (90 to 135 atoms): 37 to 2,031 s each on 16 vCPUs (AMD EPYC, Intel Xeon).", "r²SCAN+rVV10 single point on a slab in our DFT code, with a search for lower electronic states, 2 runs (90 to 135 atoms): 142 to 522 s each on 16 vCPUs (AMD EPYC, Intel Xeon).", "optB88-vdW single point on a slab in our DFT code, with a search for lower electronic states, 2 runs (90 to 135 atoms): 834 to 1,526 s each on 16 vCPUs (AMD EPYC, Intel Xeon).", "RPBE single point on a slab in our DFT code, with a search for lower electronic states, 2 runs (90 to 135 atoms): 937 to 2,014 s each on 16 vCPUs (AMD EPYC, Intel Xeon).", "searches for saddles and their ends with a learned potential, and not DFT (135 atoms): 18 s on one shared H100.", "rev-vdW-DF2 force constants of an adsorbate by finite differences in our DFT code, 8 runs (135 atoms): 1,269 to 4,420 s each on 16 vCPUs (AMD EPYC, Intel Xeon)."]}